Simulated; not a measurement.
{"formula": "VCl2F", "space_group": "C2/m", "property": "band gap", "method": {"name": "HSE06, without phonons or spin–orbit coupling", "program": "dft", "known_error": "In our tests on 44 magnetic insulators of 3d metals, HSE06 missed the measured gap, mostly an edge of absorption, by 0.7 eV on average, and was usually too wide."}, "notes": ["Whether the gap is direct is judged in the zone of the magnetic cell, which is twice as large as the crystal's primitive cell and folds its bands.", "Excitations within a partly filled d shell can absorb light far below this gap.", "The remaining notes are on the crystal's structure and ground state.", "r²SCAN+U+rVV10 can choose the wrong magnetic order, or give one to a crystal that really has none.", "With a U, an order of the d orbitals can distort a crystal far more than it really does."], "structure": {"cell": {"a": 12.128, "b": 3.851, "c": 6.906, "beta": 105.18}, "sites": [["V", "4i", 0.4999, 0, 0.2523], ["Cl", "4i", 0.3581, 0, 0.4272], ["Cl", "4i", 0.3608, 0, 0.9285], ["F", "4i", 0, 0, 0.7471]], "relaxed_in": "r²SCAN+U+rVV10 (U = 1 eV on V)", "starting_structure": "a guess, made by putting other elements into another crystal's structure, and relaxing or resizing it with learned potentials"}, "values": {"band_gap_eV": 2.71, "gap_type": "direct", "least_direct_gap_eV": 2.71, "sizes_of_the_largest_moments_within_atomic_spheres_μB": {"V": 1.51}}, "ground_state": {"method": "r²SCAN+U+rVV10", "program": "dft", "energy_above_hull_meV_per_atom": 0, "band_gap_eV": 1.49, "magnetic_order": "antiferromagnetic"}, "notes_on_the_results": {"notes": ["The remaining notes are on the crystal's structure and ground state.", "The crystal's relaxation began in space group C2/m with 4 atoms in the primitive cell, and didn't keep that symmetry."]}, "run_times": {"this_property": ["HSE06 single point with band energies (16 atoms, 36 k-points, bands at 7 k-points, spin-polarised): 1.8 min on 16 vCPUs (Intel Xeon)."]}}